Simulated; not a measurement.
{"material": "GaN with Gd on 33.3% of the cation sites, as a (0001) film at -3% biaxial strain", "series": ["GaN with 16 X on cation sites, in a cell of 48 formula units, as a film at -3% strain: the element X changes", "GaN with n Gd on cation sites, in a cell of 48 formula units, as a film at -3% strain: the number n changes", "GaN with 16 Gd on cation sites, in a cell of 48 formula units, as a film: the strain changes"], "method": "Plane-wave PAW DFT in our DFT code, with static nuclei, in a neutral periodic cell of 48 formula units, Ga32Gd16N48. Structures were searched with the learned potential PET-MAD, which also proposed the steps, and relaxed on r²SCAN+rVV10's forces at the k-point (¼, ¼, ¼). Values in r²SCAN, PBEsol and LDA are each relaxed again in that functional, on its own lattice, and HSE06's are single points on the r²SCAN+rVV10 structures. Energies, gaps and charges are taken on four k-points that include Γ, after a search for lower electronic states, which also tries spin in the main method, and in the others if the gap is narrow. A gap is between the last filled and the first empty level there, a defect's included. The smooth cutoff is centred at 570 eV, or 510 eV in HSE06. The film is a bulk cell with no surfaces, whose plane is held at this strain from the same composition's stress-free wurtzite phase (positive is tensile). Its height is free. The cations are in one fixed quasi-random arrangement. The 4f shell of Gd is held in the core. Coordinations are Hoppe's effective ones, with their weighted bond lengths. The layered structure is the wurtzite's own cell, relaxed with each column's mean buckling held at zero, so it needn't be a minimum. Two cells' levels are lined up by the mean electrostatic potential at their N atoms. There is no vibrational, surface or interface energy.", "known_errors": ["The checks against measurements give mean differences, for r²SCAN+rVV10 unless another method is named. Our marks were set beforehand. A value's is in brackets, and changes between compositions or stresses have to be within 50% of their size, with 80% going the right way.", "The lattice constant a, against AlScN and GaScN films: 0.8% off on 13 values (mark 1%); the changes are 31% off; 9 of 9 go the right way. This met our marks.", "The ratio c/a, against AlScN, AlBN, GaScN and ZnMgO films: 0.9% off on 20 values (mark 1.5%); the changes are 33% off; 12 of 12 go the right way. This met our marks.", "The HSE06 gap, against AlScN, AlBN, AlYN and ZnMgO films: 12% off on 13 values (mark 10%); the changes are 39% off; 7 of 8 go the right way. This missed our marks.", "The dopant's share past which rock salt is lower than wurtzite, against where it first appears in films: 33% off on 4 values (mark 25%). This missed our marks. It's 49% against 35 to 40% in AlScN, 37% against 58% in ZnMgO, and 19% against 30% in AlCrN.", "Other dopants weren't checked, nor the effects of vacancies or strain.", "VASP's r²SCAN+rVV10 differs by 1% on 7 energies (of 339 meV per formula unit on average).", "In undoped crystals, on 33 energies (of 350 meV per formula unit on average), the differences from the RPA are 3% for r²SCAN+rVV10, 5% for r²SCAN, 9% for PBEsol, 6% for LDA and 4% for HSE06.", "A doped cell's stress-free phases are searched twice, the second time harder. So a lower form may remain.", "Another quasi-random arrangement of the dopants changed 36 energies between phases by 5% on average, and 27 meV per formula unit at most."], "energy_over_the_wurtzite_phase_meV_per_formula_unit": {"layered hexagonal (held flat)": {"r²SCAN+rVV10": 421.2, "r²SCAN": 401.0, "PBEsol": 399.2, "LDA": 422.3, "HSE06": 402.4, "methods_agree_on_the_sign": "yes"}}, "lowest_of_these": {"r²SCAN+rVV10": "wurtzite", "r²SCAN": "wurtzite", "PBEsol": "wurtzite", "LDA": "wurtzite", "HSE06": "wurtzite"}, "changes": {"from": "GaN with Gd on 33.3% of the cation sites, as a (0001) film at 0% biaxial strain", "the layered hexagonal (held flat) phase's energy over the wurtzite phase's, in meV per formula unit": {"r²SCAN+rVV10": 67.1, "r²SCAN": 56.6, "PBEsol": 68.3, "LDA": 72.4, "HSE06": 49.3, "methods_agree_on_the_sign": "yes"}, "the wurtzite phase's gap, in eV": {"r²SCAN+rVV10": 0.06, "r²SCAN": 0.06, "PBEsol": 0.07, "LDA": 0.06, "HSE06": 0.04, "methods_agree_on_the_sign": "yes"}, "the wurtzite phase's last filled and first empty levels, in eV": {"HSE06": [0.06, 0.1]}}, "phases": {"wurtzite": {"search": "PET-MAD relaxed 17 starts, of which 17 kept this phase, and r²SCAN+rVV10 refined 1.", "r²SCAN+rVV10": {"a_A": 3.302, "c_A": 5.518, "c_over_a": 1.671, "mean_u": 0.3738, "least_and_most_buckling_of_a_column_A": [0.42, 0.88], "volume_per_cation_site_A3": 26.06, "by_element": {"Ga": {"coordination": 4.0, "bond_A": 1.955, "bader_charge_e": 1.62}, "Gd": {"coordination": 4.0, "bond_A": 2.246, "bader_charge_e": 1.86}, "N": {"coordination": 3.5, "bond_A": 2.001, "bader_charge_e": -1.7}}, "mean_stress_in_the_plane_GPa": -6.9}, "r²SCAN": {"a_A": 3.311, "c_A": 5.532}, "PBEsol": {"a_A": 3.303, "c_A": 5.514}, "LDA": {"a_A": 3.272, "c_A": 5.465}, "gap_eV": {"r²SCAN+rVV10": 2.15, "r²SCAN": 2.16, "PBEsol": 1.74, "LDA": 1.88, "HSE06": 2.94}}, "layered hexagonal (held flat)": {"r²SCAN+rVV10": {"a_A": 3.302, "c_A": 5.981, "c_over_a": 1.811, "mean_u": 0.5, "least_and_most_buckling_of_a_column_A": [0.0, 0.0], "volume_per_cation_site_A3": 28.24, "by_element": {"Ga": {"coordination": 3.3, "bond_A": 1.89, "bader_charge_e": 1.56}, "Gd": {"coordination": 4.2, "bond_A": 2.287, "bader_charge_e": 1.92}, "N": {"coordination": 2.8, "bond_A": 1.935, "bader_charge_e": -1.68}}, "mean_stress_in_the_plane_GPa": -6.9}, "r²SCAN": {"a_A": 3.311, "c_A": 6.04}, "PBEsol": {"a_A": 3.303, "c_A": 5.966}, "LDA": {"a_A": 3.272, "c_A": 5.892}, "gap_eV": {"r²SCAN+rVV10": 1.26, "r²SCAN": 1.29, "PBEsol": 0.94, "LDA": 1.02, "HSE06": 1.99}, "last_filled_and_first_empty_levels'_shifts_from_the_wurtzite_phase_eV": {"HSE06": [0.47, -0.48]}}}, "r²SCAN+rVV10_structure_of_the_wurtzite_phase": {"cell_A": [[9.906, 0.0, 0.0], [0.0, 11.439, 0.0], [0.0, 0.0, 11.037]], "fractional_positions": {"Ga": "0.9977 0.0145 0.9891; 0.1677 0.2417 0.9977; 0.9985 0.1571 0.2401; 0.9961 0.0130 0.5005; 0.1512 0.2578 0.5022; 0.9927 0.1703 0.7458; 0.1633 0.4133 0.7503; 0.9935 0.6706 0.2707; 0.1610 0.9300 0.2649; 0.9919 0.4981 0.5184; 0.9908 0.6679 0.7454; 0.1556 0.9175 0.7475; 0.3340 0.1722 0.2598; 0.5069 0.4088 0.2524; 0.5201 0.2526 0.4865; 0.3249 0.4933 0.0121; 0.4925 0.7457 0.9908; 0.5200 0.9248 0.2577; 0.5180 0.7494 0.5031; 0.5074 0.9096 0.7353; 0.8272 0.2443 0.9825; 0.6785 0.1587 0.2611; 0.6842 0.9949 0.4967; 0.8368 0.2489 0.5045; 0.6741 0.1599 0.7315; 0.8319 0.4134 0.7417; 0.6469 0.5011 0.9926; 0.8482 0.9207 0.2568; 0.6859 0.5033 0.5053; 0.8349 0.7531 0.5105; 0.6702 0.6694 0.7350; 0.8405 0.9229 0.7397", "Gd": "0.1511 0.4030 0.2539; 0.9849 0.4847 0.9851; 0.1204 0.7621 0.0269; 0.1660 0.7567 0.4916; 0.3328 0.9865 0.0183; 0.5093 0.2551 0.0180; 0.3528 0.0127 0.4808; 0.3268 0.1592 0.7450; 0.5177 0.4099 0.7529; 0.3493 0.6712 0.2299; 0.3472 0.4883 0.4963; 0.3342 0.6737 0.7733; 0.6679 0.9996 0.9973; 0.8170 0.4086 0.2581; 0.8033 0.7515 0.9860; 0.6760 0.6784 0.2580", "N": "0.0043 0.9990 0.1781; 0.1666 0.2208 0.1749; 0.9947 0.1722 0.4278; 0.1433 0.4189 0.4541; 0.9996 0.0094 0.6808; 0.1424 0.2570 0.6792; 0.9986 0.1759 0.9285; 0.1816 0.4009 0.9342; 0.9858 0.5220 0.1868; 0.1546 0.7627 0.2375; 0.9772 0.6542 0.4467; 0.1519 0.9442 0.4354; 0.9981 0.4995 0.7014; 0.1467 0.7556 0.7001; 0.9776 0.6611 0.9176; 0.1490 0.9308 0.9249; 0.3433 0.0027 0.2339; 0.5110 0.2401 0.2211; 0.3301 0.2099 0.4354; 0.5457 0.4111 0.4262; 0.3305 0.9723 0.6843; 0.5155 0.2321 0.6611; 0.3303 0.1643 0.9478; 0.4825 0.4292 0.9491; 0.3422 0.4748 0.1930; 0.5222 0.7859 0.1581; 0.3629 0.6734 0.4358; 0.5380 0.9030 0.4303; 0.3233 0.4931 0.6981; 0.5166 0.7522 0.6755; 0.3165 0.6648 0.9906; 0.5000 0.8950 0.9098; 0.6830 0.0021 0.2065; 0.8348 0.2309 0.1672; 0.6804 0.1603 0.4390; 0.8399 0.4117 0.4620; 0.6730 0.9963 0.6779; 0.8334 0.2489 0.6826; 0.6726 0.1701 0.9072; 0.7913 0.4029 0.9201; 0.6457 0.5024 0.1689; 0.8607 0.7655 0.1875; 0.6795 0.6658 0.4592; 0.8469 0.9154 0.4403; 0.6899 0.5115 0.6780; 0.8339 0.7575 0.6903; 0.6269 0.6498 0.9104; 0.8509 0.9298 0.9160"}}, "run_times": ["one phase's search with PET-MAD, and its r²SCAN+rVV10 relaxations in our DFT code, 2 runs (96 atoms): 214 to 396 s each on 4 vCPUs (AMD EPYC).", "one phase's r²SCAN+rVV10 relaxations in our DFT code as a clamped film, with starts and steps from PET-MAD (96 atoms): 237 s on 8 vCPUs (Intel Xeon).", "one route's r²SCAN+rVV10 relaxations and elastic bands in our DFT code, with starts and steps from PET-MAD (96 atoms): 4,792 s on 8 vCPUs (Intel Xeon 6975P-C).", "r²SCAN+rVV10 single points in our DFT code, with a search for lower electronic states and Bader charges (96 atoms): 660 s on 8 vCPUs (AMD EPYC 9755).", "the phases, bands and saddle relaxed again in r²SCAN, in our DFT code, with steps from PET-MAD (96 atoms): 2,172 s on 8 vCPUs (AMD EPYC 9755).", "r²SCAN single points in our DFT code, with a search for lower electronic states (96 atoms): 380 s on 8 vCPUs (Intel Xeon 6975P-C).", "the phases, bands and saddle relaxed again in PBEsol, in our DFT code, with steps from PET-MAD (96 atoms): 1,056 s on 8 vCPUs (AMD EPYC 9755).", "PBEsol single points in our DFT code, with a search for lower electronic states (96 atoms): 278 s on 8 vCPUs (AMD EPYC 9755).", "the phases, bands and saddle relaxed again in LDA, in our DFT code, with steps from PET-MAD (96 atoms): 1,250 s on 8 vCPUs (AMD EPYC 9755).", "LDA single points in our DFT code, with a search for lower electronic states (96 atoms): 217 s on 8 vCPUs (AMD EPYC 9755).", "HSE06 single points in our DFT code, with a search for lower electronic states (96 atoms): 77 s on one H100."]}